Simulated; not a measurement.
{"defect": "C in place of Al", "place": "1.3 Å into the amorphous In₃GaZn₂O₈ from interface 1, amorphous In₃GaZn₂O₈ under amorphous Al₂O₃", "stack": "amorphous Al₂O₃ on amorphous In₃GaZn₂O₈", "series": ["an impurity on one Al site of amorphous Al₂O₃ (at atom Al179) in a stack of amorphous Al₂O₃ on amorphous In₃GaZn₂O₈, by its element"], "model": "The clean cell has 270 atoms and is 11.0 × 11.0 Å in the plane. It repeats 15 Å of amorphous In₃GaZn₂O₈ and 12 Å of amorphous Al₂O₃, with no vacuum. The periodic stack has 15 Å of amorphous In₃GaZn₂O₈ and 12 Å of amorphous Al₂O₃, with two abrupt interfaces and no hydrogen. Both glasses were melted and quenched together, with walls to keep their cations from mixing, on the learned potential NEP89, and then annealed on the learned potential PET-MAD, while a restraint kept the layers from polarising along the normal. This one was chosen from 8 that r²SCAN relaxed, by their energies, gaps, built-in fields and odd coordinations. It was quenched as InGaZnO₄, and In then replaced half of the Ga, evenly in depth and on the sites with more neighbours. r²SCAN aged it by keeping whichever of 882 local disturbances lowered it, and relaxed its atoms and its period at a fixed area. The glass rearranged on that replacement, with atoms moving by up to 2.1 Å, so a site may have other neighbours than in the InGaZnO₄ stack. It is one model of many possible local structures.", "method": "Plane-wave PAW DFT in our DFT code, with waves that fade out about a cutoff of 510 eV and end at 561, the one k-point (¼, ¼, ¼) and 0.01 eV of Gaussian smearing. The meta-GGA r²SCAN and the screened hybrid HSE06 each relaxed all the atoms, at a fixed lattice. The learned potential PET-MAD, which knows no charge, relaxed 46 starts near this site and proposed 15 forms. Rough neutral single points, and then the relaxed states' orbitals, suggested which charges could be stable with the Fermi level between about -0.1 and 3.9 eV on HSE06's scale below. No charge past ±4 was tried, nor past ±2 in a cell that differs from the clean one only by an O atom or an added H. r²SCAN relaxed the likeliest forms, and some that were built by rule, with the charge +1, 0 or −1. In each charge that it held, it also relaxed any new form among the lowest two that another learned potential found from those forms and 32 or more distortions. That search had two rounds, whose starts and forms are counted together, repeats included. The second had more and other distortions, and handed up to twice as many forms to r²SCAN. HSE06 relaxed the lowest of them and further starts, with the charge +1, 0 or −1. Each charge's lowest state was then solved again, in every functional, with a free spin and a search for lower electronic states. A charge counts only if it stays at the defect. Its periodic images are removed by this study's own solution of Komsa and Pasquarello's model, with a Gaussian charge and a fitted dipole between layers of calculated permittivity, lined up at the far atoms. As a check, HSE06 relaxed each state again in a cell of twice the area, without that search. A layer's band edges are calculated apart, in the same functional on a k-mesh, and lined up by the potential at its inner atoms. They are the bulk material's, and lack a thin layer's confinement, though a monolayer's are those of the lone sheet. A crystal's have r²SCAN's shift from spin–orbit coupling, which nothing else has, and a glass's lie in the tails of its bands. No energy has vibrations or temperature.", "known_errors": "Against 10 measured levels of dangling bonds at Si and SiC under SiO₂, HSE06 was 0.58 eV off on average (28% of the gap). That failed our check, as it did no better between like cases than predicting no change. On Si its +1/0 levels were on average 0.31 eV too low (28%), and its 0/−1 levels 0.13 eV too high (12%). On SiC those of a C adatom over a second-layer C, which may not be the measured centre, were 2.01 eV too high (62%). Against 46 measured levels of main-group defects in bulk crystals, placed in the middle of such stacks' channels, HSE06 gave a value for 43, and was 0.13 eV off on average (7% of the gap). That missed our marks, but beat predicting no change between like cases. Against 24 measured levels of transition metals placed likewise, HSE06 was 0.18 eV off on average (13% of the gap). That passed our check. Against 9 measured levels in insulators, which are less surely assigned, HSE06 gave a value for 7, and was 0.54 eV off on average (8% of the insulator's calculated gap), mostly too low. That missed our marks, but beat predicting no change between like cases. Against 36 measured valence offsets at insulators, HSE06 was 0.73 eV off on average (36% of their size), mostly too low. That missed our marks, but beat predicting no change between like cases. HSE06's isotropic hyperfine couplings were a median of 22% from 9 measured ones. That missed our marks, but beat predicting no change between like cases. A 4×4 k-mesh moved r²SCAN's formation energies of seven defects by up to 0.03 eV (about 1%) in a stack on Si that is 12 Å wide, and a Si vacancy's by 0.18 eV (about 5%) in one of 11 Å. The search for forms had one round unless the method says two, and it can miss a lower one, above all in a glass. After one round, a harder search put some charge over 0.1 eV lower in r²SCAN in 18 of 70 random defects, by 0.55 eV on average (19% of those formation energies) and up to 1.3. After two, a third round did so in 8 of 50 others, by 0.47 eV on average (23% of those formation energies) and up to 1.0. A state with fewer than two unpaired electrons had our DFT code's light search for lower electronic states, and its standard one lowered none of 180 such states. In 139 defects, VASP's r²SCAN levels on the same structures differed by 0.02 eV on average (0.8% of the first layer's HSE06 gap).", "notes": ["In HSE06 these atoms have left their sites in the clean stack, by up to 2.3 Å: in charge 0 and −1, C271 and O106. The energies and levels of such a charge include that rearrangement.", "In HSE06's charge +1 and 0 the atoms that have moved or rebonded reach nearly or right across the cell, so that form may need its own periodic images. ", "A level within about 1 eV of an edge of amorphous In₃GaZn₂O₈ may be that of a carrier which the glass traps by itself, beside the defect.", "In HSE06 the valence band of amorphous Al₂O₃ reaches into the gap of amorphous In₃GaZn₂O₈, to 0.17 eV, so a level or a Fermi level under that lies in that band.", "At a level outside the gap of amorphous In₃GaZn₂O₈, one of the two charges would in time give its carrier to those bands. It stays at the defect here, since this thin cell's gap is wider or its own atoms hold it."], "conventions": "Edges, levels and orbitals count from each functional's own valence edge of amorphous In₃GaZn₂O₈, where that layer comes nearest to the defect. A formation energy has the Fermi level there, and exchanges atoms with graphite and fcc Al. A solid element has its r²SCAN structure, a dense k-mesh, and no spin unless it's Cr, Mn, Fe, Co or Ni. A hybrid's energy for a metal is a doubtful zero, as the program often warned there of an unstable state, and its search lowered Co and Ni by 0.1 to 0.3 eV an atom. Atoms keep their numbers in the clean stack. The near atoms' places count from the defect's centre, with z across the layers. Each is at its periodic image nearest that, so a bond may cross the cell's edge. An IAO charge is an atom's charge in our DFT code's intrinsic atomic orbitals. A distortion includes any shift of whole layers against each other, which so small a cell can exaggerate.", "the_site_in_the_clean_stack_in_HSE06": {"atoms": [{"atom": "Al179", "bonds_angstrom": ["O 1.762", "O 1.816", "O 1.844", "O 1.869", "O 2.092"], "iao_charge": 1.27}]}, "band_edges_eV": {"HSE06": {"amorphous In₃GaZn₂O₈": {"valence": 0.0, "conduction": 2.26}, "amorphous Al₂O₃": {"valence": 0.17, "conduction": 5.6}}, "HISS": {"amorphous In₃GaZn₂O₈": {"valence": 0.0, "conduction": 3.19}, "amorphous Al₂O₃": {"valence": 0.08, "conduction": 6.58}}, "TASK": {"amorphous In₃GaZn₂O₈": {"valence": 0.0, "conduction": 2.07}, "amorphous Al₂O₃": {"valence": 0.05, "conduction": 6.17}}, "r²SCAN": {"amorphous In₃GaZn₂O₈": {"valence": 0.0, "conduction": 1.18}, "amorphous Al₂O₃": {"valence": 0.15, "conduction": 4.53}}}, "lowest held charges as the Fermi level rises through the gap of amorphous In₃GaZn₂O₈": {"HSE06": ["+1"], "HISS": ["+1"], "TASK": ["+1"], "r²SCAN": ["+1"]}, "charge_transition_levels": [{"charges": "+1/0", "eV": {"HSE06": 3.44, "HISS": 3.99, "TASK": 2.86, "r²SCAN": 2.44}, "against amorphous In₃GaZn₂O₈": {"over the conduction edge": ["HSE06", "HISS", "TASK", "r²SCAN"]}, "in_HSE06": {"both_charges_can_be_the_lowest": false, "mass_weighted_distortion_angstrom_root_u": 13.2, "note": "The two charges differ in their bonds, so the distortion and any relaxation energy include that rebonding, which may have a barrier.", "from the edges of amorphous In₃GaZn₂O₈, eV": {"over_valence": 3.44, "under_conduction": -1.18}, "from the edges of amorphous Al₂O₃, eV": {"over_valence": 3.27, "under_conduction": 2.16}, "at the fixed atoms of charge 0": {"vertical_level_eV": 0.81, "relaxation_energy_eV": 2.63}}}, {"charges": "+1/−1", "eV": {"HSE06": 2.72, "HISS": 3.2, "TASK": 2.14, "r²SCAN": 1.83}, "against amorphous In₃GaZn₂O₈": {"over the conduction edge": ["HSE06", "HISS", "TASK", "r²SCAN"]}, "in_HSE06": {"both_charges_can_be_the_lowest": true, "mass_weighted_distortion_angstrom_root_u": 18.5, "note": "The two charges differ in their bonds, so the distortion and any relaxation energy include that rebonding, which may have a barrier.", "from the edges of amorphous In₃GaZn₂O₈, eV": {"over_valence": 2.72, "under_conduction": -0.46}, "from the edges of amorphous Al₂O₃, eV": {"over_valence": 2.56, "under_conduction": 2.88}}}, {"charges": "0/−1", "eV": {"HSE06": 2.0, "HISS": 2.41, "TASK": 1.42, "r²SCAN": 1.22}, "against amorphous In₃GaZn₂O₈": {"in the gap": ["HSE06", "HISS", "TASK"], "over the conduction edge": ["r²SCAN"]}, "in_HSE06": {"both_charges_can_be_the_lowest": false, "mass_weighted_distortion_angstrom_root_u": 7.4, "note": "The two charges differ in their bonds, so the distortion and any relaxation energy include that rebonding, which may have a barrier.", "from the edges of amorphous In₃GaZn₂O₈, eV": {"over_valence": 2.0, "under_conduction": 0.26}, "from the edges of amorphous Al₂O₃, eV": {"over_valence": 1.84, "under_conduction": 3.6}, "at the fixed atoms of charge −1": {"vertical_level_eV": 0.71, "relaxation_energy_eV": 1.3}}}], "U = E(q+1) + E(q−1) − 2E(q), in eV, by q": {"0": {"HSE06": -1.43, "HISS": -1.57, "TASK": -1.44, "r²SCAN": -1.22}}, "charge_states": [{"charge": "+1", "formation_energy_eV": {"HSE06": 2.71, "HISS": 2.63, "r²SCAN": 4.05}, "in_HSE06": {"net_spin_moment_mu_B": 0, "atoms": [{"atom": "C271", "bonds_angstrom": {"O216": 1.251, "O112": 1.281, "O106": 1.319}, "bond_angles_degrees": [114.3, 121.4, 124.2], "iao_charge": 0.75}, {"atom": "Ga11", "bonds_angstrom": {"O193": 1.792, "O264": 1.881, "O101": 1.882, "O106": 1.888}, "bond_angles_degrees": [86.5, 102.0, 103.3, 108.0, 122.1, 136.3], "iao_charge": 1.12, "iao_charge_in_the_clean_stack": 1.11}, {"atom": "O216", "bonds_angstrom": {"C271": 1.251, "Zn47": 2.08}, "bond_angles_degrees": [163.8], "iao_charge": -0.66, "iao_charge_in_the_clean_stack": -1.0}, {"atom": "In25", "bonds_angstrom": {"O117": 2.072, "O229": 2.087, "O122": 2.087, "O225": 2.108}, "bond_angles_degrees": [88.8, 91.4, 91.5, 110.6, 134.6, 148.3], "iao_charge": 1.34, "iao_charge_in_the_clean_stack": 1.31}, {"atom": "O106", "bonds_angstrom": {"C271": 1.319, "Ga11": 1.888}, "bond_angles_degrees": [121.7], "iao_charge": -0.57, "iao_charge_in_the_clean_stack": -0.85}, {"atom": "In31", "bonds_angstrom": {"O130": 1.987, "O70": 2.042, "O117": 2.222, "O218": 2.371, "O206": 2.393}, "iao_charge": 1.26, "iao_charge_in_the_clean_stack": 1.25}, {"atom": "O112", "bonds_angstrom": {"C271": 1.281, "Zn59": 2.083}, "bond_angles_degrees": [125.9], "iao_charge": -0.65, "iao_charge_in_the_clean_stack": -1.02}, {"atom": "Zn44", "bonds_angstrom": {"O138": 1.907, "O193": 1.917, "O104": 2.071, "O74": 2.08}, "bond_angles_degrees": [89.6, 92.4, 100.6, 102.0, 103.9, 151.0], "iao_charge": 1.52, "iao_charge_in_the_clean_stack": 1.52}], "new_bonds_angstrom": {"Ga11–O264": 1.88, "In14–O62": 2.38, "In31–O218": 2.37, "Zn44–O104": 2.07, "O106–C271": 1.32, "O112–C271": 1.28, "O134–Al171": 1.95, "O216–C271": 1.25}, "broken_bonds_angstrom": {"Ga11–O216": 3.06, "In25–O106": 3.37, "In31–O112": 2.59, "Zn44–O264": 2.73}, "largest_move_of_a_host_atom_angstrom": {"within 5 Å": 0.95, "beyond": 0.61}, "included_correction_for_periodic_images_eV": 0.03, "near_atoms_angstrom": {"O216": [-0.55, -0.23, 0.4], "C271": [0.56, -0.67, 0.03], "O112": [1.37, -0.04, -0.73], "O106": [0.96, -1.88, 0.36], "Zn59": [1.35, 2.01, -1.09], "Zn47": [-2.51, -0.07, 1.09], "O62": [1.1, 1.55, 2.06], "O266": [-0.4, 1.91, -2.25], "Ga11": [-0.26, -3.25, 0.81], "Al192": [-0.4, 1.4, 3.04], "O85": [-1.76, -1.37, -2.61], "O246": [-3.42, -0.44, -0.46], "In3": [-1.89, 2.76, -1.0], "O226": [-2.13, 1.24, 2.56], "In6": [-1.59, 0.59, -3.31], "O138": [-0.1, 3.77, -0.44], "In31": [3.06, -1.85, -1.48], "O193": [-1.01, -3.66, -0.76], "O101": [-0.85, -2.95, 2.57], "O70": [1.65, -2.95, -2.45], "O130": [4.35, -0.52, -0.75], "O206": [3.12, -0.77, -3.62], "O117": [3.76, -3.12, 0.2], "O264": [0.31, -4.94, 1.42], "In25": [3.23, -3.65, 2.13], "O122": [1.71, -4.03, 3.52], "Zn44": [-0.68, 5.48, -1.06], "O74": [-2.61, 4.79, -1.41], "O229": [4.28, -2.51, 3.52], "O218": [4.48, -3.21, -2.81], "O104": [-0.3, 5.42, -3.09], "O225": [3.27, 5.32, 1.54]}}, "higher_forms_without_the_electronic_search": {"r²SCAN": [{"eV_higher": 0.32, "net_spin_moment_mu_B": 0, "new_bonds_angstrom": {"In14–O62": 2.36, "In31–O218": 2.27, "Zn47–O268": 2.1, "Zn59–O138": 2.17, "O106–C271": 1.33, "O112–C271": 1.24, "O134–Al171": 1.98, "O216–C271": 1.31}, "broken_bonds_angstrom": {"In25–O106": 3.24, "In31–O112": 2.92, "Zn47–O216": 2.67}}, {"eV_higher": 1.05, "net_spin_moment_mu_B": 0, "new_bonds_angstrom": {"Ga11–O264": 1.9, "In14–O62": 2.46, "In31–O106": 2.31, "In31–O218": 2.36, "Zn44–O104": 2.09, "Zn59–O138": 2.03, "O112–C271": 1.16, "O134–Al171": 1.97, "O216–C271": 1.16}, "broken_bonds_angstrom": {"Ga11–O216": 2.84, "In31–O112": 3.04, "In31–O206": 3.14, "Zn44–O264": 2.73, "Zn47–O216": 2.49, "Zn59–O112": 2.47}}]}}, {"charge": "0", "formation_energy_eV": {"HSE06": 6.15, "HISS": 6.61, "r²SCAN": 6.49}, "in_HSE06": {"net_spin_moment_mu_B": 1, "atoms": [{"atom": "C271", "bonds_angstrom": {"O112": 1.256, "O216": 1.286, "O106": 1.293}, "bond_angles_degrees": [112.5, 122.9, 124.6], "iao_charge": 0.74}, {"atom": "Ga11", "bonds_angstrom": {"O193": 1.821, "O101": 1.921, "O106": 1.924, "O264": 2.273}, "bond_angles_degrees": [78.2, 83.4, 91.0, 98.7, 123.1, 168.1], "iao_charge": 0.88, "iao_charge_in_the_clean_stack": 1.11}, {"atom": "O216", "bonds_angstrom": {"C271": 1.286, "Zn47": 2.093, "In3": 2.266}, "bond_angles_degrees": [104.2, 106.1, 144.1], "iao_charge": -0.65, "iao_charge_in_the_clean_stack": -1.0}, {"atom": "In25", "bonds_angstrom": {"O122": 2.129, "O117": 2.13, "O225": 2.146, "O229": 2.153}, "bond_angles_degrees": [87.1, 87.1, 90.9, 105.7, 119.4, 163.2], "iao_charge": 1.15, "iao_charge_in_the_clean_stack": 1.31}, {"atom": "O106", "bonds_angstrom": {"C271": 1.293, "Ga11": 1.924}, "bond_angles_degrees": [143.8], "iao_charge": -0.58, "iao_charge_in_the_clean_stack": -0.85}, {"atom": "In31", "bonds_angstrom": {"O130": 1.981, "O70": 2.045, "O117": 2.173, "O218": 2.209, "O206": 2.337}, "iao_charge": 1.25, "iao_charge_in_the_clean_stack": 1.25}, {"atom": "O112", "bonds_angstrom": {"C271": 1.256, "Zn59": 2.078}, "bond_angles_degrees": [111.2], "iao_charge": -0.64, "iao_charge_in_the_clean_stack": -1.02}], "new_bonds_angstrom": {"In3–O216": 2.27, "Ga11–O264": 2.27, "In14–O62": 2.31, "In31–O218": 2.21, "Zn59–O138": 2.2, "O106–C271": 1.29, "O112–C271": 1.26, "O134–Al171": 1.96, "O216–C271": 1.29}, "broken_bonds_angstrom": {"Ga11–O216": 4.05, "In25–O106": 4.28, "In31–O112": 3.22}, "largest_move_of_a_host_atom_angstrom": {"within 5 Å": 2.12, "beyond": 0.24}, "hirshfeld_spins": {"Ga11": 0.33, "In25": 0.22, "O264": 0.07, "O117": 0.06}, "hyperfine_couplings_MHz": [{"atom": "Ga11", "isotope": "Ga-69", "isotropic": 1803.8, "principal_values": [1736.7, 1738.2, 1936.5]}, {"atom": "In25", "isotope": "In-115", "isotropic": 1404.0, "principal_values": [1348.1, 1349.5, 1514.4]}, {"atom": "O117", "isotope": "O-17", "isotropic": -61.5, "principal_values": [-80.7, -51.9, -51.9]}, {"atom": "O264", "isotope": "O-17", "isotropic": -39.7, "principal_values": [-63.4, -27.9, -27.9]}], "localised_orbitals": [{"eV": 1.37, "spin": "up", "filling": 1.0, "share_on_the_near_atoms": 0.44, "largest_shares": {"Ga11": 0.31, "In25": 0.18, "O264": 0.08, "O117": 0.08}}], "included_correction_for_periodic_images_eV": -0.04, "near_atoms_angstrom": {"C271": [0.0, 0.0, 0.0], "O112": [1.06, 0.15, -0.65], "O216": [-0.9, 0.92, 0.09], "O106": [-0.32, -1.07, 0.66], "Zn47": [-2.53, 0.04, 1.06], "Zn59": [1.37, 2.14, -1.14], "O62": [1.08, 1.54, 2.11], "Ga11": [0.07, -2.94, 0.86], "O266": [-0.35, 2.01, -2.41], "In3": [-1.77, 2.73, -0.95], "O85": [-1.74, -1.32, -2.62], "Al192": [-0.44, 1.39, 3.08], "O246": [-3.49, -0.44, -0.45], "O226": [-2.18, 1.24, 2.64], "O193": [-0.68, -3.55, -0.69], "In6": [-1.55, 0.63, -3.32], "O138": [0.02, 3.75, -0.5], "O101": [-0.83, -2.98, 2.55], "In31": [3.34, -1.89, -1.67], "O70": [1.77, -2.91, -2.51], "O130": [4.25, -0.37, -0.79], "O117": [3.81, -3.14, 0.05], "O206": [3.21, -0.73, -3.69], "In25": [2.94, -3.52, 1.95], "O264": [0.16, -5.15, 1.38], "O122": [1.61, -4.13, 3.5], "O229": [4.2, -2.53, 3.38], "O218": [4.56, -3.21, -2.96], "O225": [3.25, 5.39, 1.55]}}, "higher_forms_without_the_electronic_search": {"r²SCAN": [{"eV_higher": 0.74, "net_spin_moment_mu_B": 1, "new_bonds_angstrom": {"Ga11–O264": 1.98, "In14–O62": 2.43, "In31–O106": 2.19, "Zn44–O104": 2.15, "Zn59–O138": 2.13, "O112–C271": 1.23, "O134–Al171": 1.94, "O216–C271": 1.24}, "broken_bonds_angstrom": {"Ga11–O216": 2.5, "Ga18–O129": 2.63, "In31–O112": 2.98, "In31–O206": 3.18, "Zn44–O264": 2.58}}, {"eV_higher": 0.83, "net_spin_moment_mu_B": 1, "new_bonds_angstrom": {"Ga11–O264": 1.91, "In14–O62": 2.37, "In31–O106": 2.18, "Zn44–O104": 2.11, "Zn59–O138": 2.13, "O112–C271": 1.23, "O134–Al171": 1.95, "O216–C271": 1.24}, "broken_bonds_angstrom": {"Ga11–O216": 4.01, "Ga18–O129": 2.61, "In31–O112": 2.7, "In31–O206": 3.17, "Zn44–O264": 2.67}}]}}, {"charge": "−1", "formation_energy_eV": {"HSE06": 8.16, "HISS": 9.02, "r²SCAN": 7.71}, "in_HSE06": {"net_spin_moment_mu_B": 0, "atoms": [{"atom": "C271", "bonds_angstrom": {"O112": 1.253, "O216": 1.284, "O106": 1.295}, "bond_angles_degrees": [111.8, 123.5, 124.7], "iao_charge": 0.74}, {"atom": "Ga11", "bonds_angstrom": {"O193": 1.873, "O106": 1.932, "O101": 2.024, "In25": 2.666}, "bond_angles_degrees": [88.9, 95.7, 100.4, 110.8, 125.8, 128.9], "iao_charge": 0.72, "iao_charge_in_the_clean_stack": 1.11}, {"atom": "O216", "bonds_angstrom": {"C271": 1.284, "Zn47": 2.123, "In3": 2.214}, "bond_angles_degrees": [100.4, 108.5, 142.5], "iao_charge": -0.64, "iao_charge_in_the_clean_stack": -1.0}, {"atom": "In25", "bonds_angstrom": {"O225": 2.201, "O122": 2.229, "O117": 2.231, "O229": 2.241, "Ga11": 2.666}, "iao_charge": 0.95, "iao_charge_in_the_clean_stack": 1.31}, {"atom": "O106", "bonds_angstrom": {"C271": 1.295, "Ga11": 1.932}, "bond_angles_degrees": [134.1], "iao_charge": -0.59, "iao_charge_in_the_clean_stack": -0.85}, {"atom": "In31", "bonds_angstrom": {"O130": 1.985, "O70": 2.055, "O117": 2.119, "O218": 2.212, "O206": 2.346}, "iao_charge": 1.25, "iao_charge_in_the_clean_stack": 1.25}, {"atom": "O112", "bonds_angstrom": {"C271": 1.253, "Zn59": 2.057}, "bond_angles_degrees": [111.1], "iao_charge": -0.64, "iao_charge_in_the_clean_stack": -1.02}, {"atom": "Zn43", "bonds_angstrom": {"O193": 1.866, "O245": 1.976, "O70": 2.002, "O104": 2.197}, "bond_angles_degrees": [82.9, 88.9, 102.6, 105.6, 108.1, 158.3], "iao_charge": 1.51, "iao_charge_in_the_clean_stack": 1.53}], "new_bonds_angstrom": {"In3–O216": 2.21, "Ga11–In25": 2.67, "In14–O62": 2.27, "In31–O218": 2.21, "Zn43–O104": 2.2, "Zn59–O138": 2.15, "O106–C271": 1.3, "O112–C271": 1.25, "O134–Al171": 1.95, "O216–C271": 1.28}, "broken_bonds_angstrom": {"Ga11–O216": 4.05, "In25–O106": 4.16, "In31–O112": 3.39, "Zn43–O85": 2.81, "Al184–O200": 2.52}, "largest_move_of_a_host_atom_angstrom": {"within 5 Å": 2.27, "beyond": 0.27}, "localised_orbitals": [{"eV": 1.27, "spin": "both", "filling": 1.0, "share_on_the_near_atoms": 0.41, "largest_shares": {"Ga11": 0.28, "In25": 0.2, "O122": 0.09, "O117": 0.09}}], "included_correction_for_periodic_images_eV": -0.02, "near_atoms_angstrom": {"C271": [-0.06, 0.08, 0.0], "O112": [1.02, 0.2, -0.63], "O106": [-0.44, -1.0, 0.61], "O216": [-0.92, 1.02, 0.12], "Zn47": [-2.5, -0.02, 1.08], "Zn59": [1.37, 2.16, -1.13], "O62": [1.08, 1.53, 2.14], "Ga11": [0.33, -2.76, 0.84], "O266": [-0.37, 2.0, -2.45], "In3": [-1.77, 2.77, -0.94], "Al192": [-0.45, 1.39, 3.1], "O85": [-1.85, -1.21, -2.69], "O246": [-3.51, -0.33, -0.45], "O193": [-0.51, -3.53, -0.64], "O226": [-2.19, 1.24, 2.66], "O138": [0.04, 3.75, -0.55], "In6": [-1.67, 0.72, -3.36], "O101": [-0.8, -2.99, 2.51], "Zn43": [-0.07, -3.38, -2.45], "O130": [4.18, -0.32, -0.8], "In31": [3.44, -1.92, -1.71], "O70": [1.88, -2.95, -2.58], "In25": [2.73, -3.42, 1.79], "O206": [3.23, -0.72, -3.72], "O117": [3.9, -3.22, -0.1], "O245": [-0.26, -2.89, -4.35], "O122": [1.59, -4.22, 3.53], "O229": [4.14, -2.51, 3.28], "O104": [-0.16, -5.43, -3.25], "O218": [4.64, -3.2, -3.06], "O225": [3.22, 5.45, 1.54]}}, "change of HSE06's formation energy in a cell of twice the area, eV": 0.14, "higher_forms_without_the_electronic_search": {"r²SCAN": [{"eV_higher": 0.26, "net_spin_moment_mu_B": 0, "new_bonds_angstrom": {"Ga11–C271": 2.11, "In14–O62": 2.31, "In31–O106": 2.11, "Zn47–O268": 2.12, "Zn59–O138": 2.25, "O112–C271": 1.28, "O134–Al171": 1.94, "O216–C271": 1.27}, "broken_bonds_angstrom": {"Ga11–O216": 3.06, "Ga18–O129": 2.66, "In31–O206": 3.15, "Zn43–O85": 2.56}}, {"eV_higher": 0.67, "net_spin_moment_mu_B": 0, "new_bonds_angstrom": {"In3–C271": 2.4, "In14–O62": 2.32, "In31–O106": 2.21, "Zn43–O104": 2.14, "Zn59–O138": 2.09, "O112–C271": 1.24, "O134–Al171": 1.92, "O216–C271": 1.34}, "broken_bonds_angstrom": {"In3–O74": 2.88, "Ga18–O129": 2.73, "In31–O112": 3.35, "In31–O206": 3.13, "Zn43–O85": 2.82}}]}}], "to_add_to_HSE06's_formation_energies_eV": {"with Al from amorphous Al₂O₃ that is in equilibrium with the element O": -7.49}, "agreement_of_the_functionals": {"formation_energies_of_one_sign": "3 of 3"}, "run_times": ["r²SCAN relaxation in our DFT code (270 atoms): 64 s on 16 vCPUs (AMD EPYC).", "search of the defect's forms with the learned potential PET-MAD, 2 runs (270 atoms): 404 to 529 s each on 16 vCPUs (AMD EPYC).", "r²SCAN single point with a search for lower states in our DFT code (270 atoms): 129 s on 16 vCPUs (AMD EPYC).", "r²SCAN rough single points on the proposed forms in our DFT code, 3 runs (270 atoms): 114 to 165 s each on 16 vCPUs (AMD EPYC 9755).", "r²SCAN relaxation in our DFT code, 25 runs (270 atoms): 13 to 35 s each on one H100.", "relaxations with a learned potential, and not DFT, 4 runs (270 atoms): 11 to 19 s each on one shared H100.", "r²SCAN single point with a search for lower states in our DFT code, 3 runs (270 atoms): 13 to 23 s each on one H100.", "HSE06 relaxation in our DFT code, 2 runs (270 to 540 atoms): 25 to 32 s each on one H200.", "HSE06 single point with a search for lower states in our DFT code (270 atoms): 598 s on 32 vCPUs (AMD EPYC).", "HSE06 relaxation in our DFT code, 6 runs (270 to 540 atoms): 19 to 96 s each on one H100.", "HSE06 single point with a search for lower states in our DFT code, 5 runs (270 atoms): 38 to 76 s each on one H100.", "HISS single point with a search for lower states in our DFT code, 3 runs (270 atoms): 53 to 95 s each on one H100.", "HISS single point with a search for lower states in our DFT code (270 atoms): 909 s on 32 vCPUs (Intel Xeon).", "TASK single point with a search for lower states in our DFT code, 3 runs (270 atoms): 13 to 16 s each on one H100.", "TASK single point with a search for lower states in our DFT code (270 atoms): 136 s on 16 vCPUs (AMD EPYC)."]}